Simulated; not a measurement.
{"material": "amorphous Ta₀.₈Zr₀.₂O₂.₄ on GaN", "family": "amorphous insulators on GaN and silicon carbide", "design": {"channel": "GaN", "host": "Ta", "guest": "Zr", "share": 0.2, "nitrogen": 0}, "what": "one cell of amorphous Ta₀.₈Zr₀.₂O₂.₄", "formula": "Ta24Zr6O72", "method": "Quenched from the melt with the learned potential PET-MAD, which also gave the vibrations, and relaxed with its cell in r²SCAN (our DFT code). The gap with vibrations is from one snapshot, so its difference from the gap at rest is noisy. A gap is at Γ. It passes over one filled level for every 20 anions, and up to as many empty ones that are spread over fewer than ten atoms. The optical permittivity is from r²SCAN in VASP.", "check_against_measurements": {"summary": "Barriers for holes were compared with 18 photoemission values from three groups, mostly of simple oxides on GaN. A change of insulator within one group's values was 0.63 eV off, against 1.03 eV for predicting no change, but among the metal oxides alone it was hardly better than predicting no change. Barriers for electrons failed the same check (1.6 eV off, no better than no change), and oxynitrides, the interface's own dipole and the other properties are unchecked.", "properties": {"barrier for holes": {"bar": "missed, with an error in a change of 0.63 eV, where 0.5 was allowed and predicting no change gives 1.03", "least_change_taken_as_resolved": "0.65 eV"}}, "failed": {"barrier for electrons": "an error in a change of 1.63 eV, against a bar of 0.50 and 1.60 for predicting no change"}}, "known_limit": "Against 12 measured cases on GaN and SiC, ten of this method's conduction edges were within about 0.8 eV, as often high as low. MgO's was about 3 eV too low, and that of an oxide of Al and Ti 1.5 eV too high. So a change in the barrier for electrons between insulators was no better than predicting none.", "caveats": ["By our own rule, a cell is partly crystallised if its cations' strongest Bragg peak is over half a perfect crystal's. Glassy ones have 0.15 to 0.4 of it, and some lie between.", "The hybrid's gaps of these glasses can miss those of real films by about 2 eV either way. Silica's is 9.9 eV against a measured 8.9 (Afanas'ev and Stesmans, 2000), and MgO's barriers on GaN are 2.3 eV for holes and 0.1 for electrons, against a measured 1.2 and 2.8 (Supardan and colleagues, 2019)."], "quench_ps": 13.8, "partly_crystallised": false, "density_g_cm3": 6.747, "optical_permittivity_zz": 4.056, "gap_ev": {"r2scan": 4.056, "hse06": 5.139, "dielectric_dependent_pbe0": 5.876, "dielectric_dependent_pbe0_with_vibrations": 5.586}, "cations": {"Ta": {"anions_around": 5.583, "median_bond_angstrom": 1.938}, "Zr": {"anions_around": 6.667, "median_bond_angstrom": 2.147}}, "largest_force_left_ev_angstrom": 0.191, "structure_from_learned_potential": {"lattice_angstrom": [[11.501, 0.0, 0.0], [0.0, 11.501, 0.0], [0.0, 0.0, 11.501]], "sites_fractional": [["Ta", 0.0479, 0.5544, 0.108], ["O", 0.898, 0.8734, 0.9153], ["Ta", 0.925, 0.5005, 0.5125], ["O", 0.7346, 0.9233, 0.5688], ["Zr", 0.8033, 0.2063, 0.4138], ["O", 0.7625, 0.3129, 0.2475], ["O", 0.1978, 0.0046, 0.8479], ["Ta", 0.6032, 0.6932, 0.7058], ["O", 0.5398, 0.7081, 0.9026], ["O", 0.3119, 0.1356, 0.6443], ["O", 0.1984, 0.9415, 0.5854], ["Ta", 0.8144, 0.7837, 0.5003], ["O", 0.4244, 0.9836, 0.4738], ["O", 0.9935, 0.0102, 0.7042], ["O", 0.6729, 0.5614, 0.7883], ["Ta", 0.4633, 0.3264, 0.8791], ["Zr", 0.7217, 0.9649, 0.2432], ["Ta", 0.9332, 0.0819, 0.1214], ["Ta", 0.0341, 0.9463, 0.8417], ["Ta", 0.6642, 0.1145, 0.9417], ["O", 0.8514, 0.6242, 0.4375], ["O", 0.1944, 0.5578, 0.7537], ["O", 0.3691, 0.5315, 0.3059], ["O", 0.5308, 0.9765, 0.2272], ["O", 0.8988, 0.3551, 0.4421], ["O", 0.902, 0.9154, 0.1521], ["O", 0.2491, 0.3599, 0.6093], ["O", 0.0799, 0.5111, 0.4667], ["O", 0.9839, 0.6118, 0.6407], ["Ta", 0.2232, 0.5057, 0.3755], ["O", 0.0047, 0.4511, 0.8146], ["O", 0.5147, 0.4547, 0.9625], ["Zr", 0.5618, 0.3127, 0.5772], ["Ta", 0.2615, 0.2375, 0.5107], ["O", 0.9002, 0.6431, 0.8545], ["O", 0.3928, 0.8462, 0.0165], ["O", 0.5425, 0.0076, 0.9398], ["Ta", 0.6784, 0.0375, 0.664], ["Ta", 0.79, 0.354, 0.0795], ["O", 0.2472, 0.0801, 0.0992], ["Ta", 0.4775, 0.8646, 0.8814], ["O", 0.5216, 0.0431, 0.6727], ["O", 0.8438, 0.0999, 0.2665], ["Ta", 0.4704, 0.611, 0.4255], ["O", 0.304, 0.5879, 0.5057], ["O", 0.6124, 0.8498, 0.7606], ["O", 0.0647, 0.1179, 0.2066], ["O", 0.6589, 0.252, 0.0378], ["O", 0.4484, 0.6293, 0.7217], ["Ta", 0.5914, 0.5961, 0.0198], ["O", 0.556, 0.6965, 0.5447], ["O", 0.3117, 0.4103, 0.8515], ["O", 0.1222, 0.157, 0.5175], ["O", 0.1384, 0.416, 0.0555], ["O", 0.6969, 0.8412, 0.1151], ["Zr", 0.3475, 0.5028, 0.6705], ["O", 0.9632, 0.6989, 0.1075], ["O", 0.0933, 0.7996, 0.7968], ["O", 0.6558, 0.093, 0.374], ["Ta", 0.2164, 0.1287, 0.9496], ["Ta", 0.84, 0.7911, 0.0471], ["O", 0.1362, 0.5681, 0.2445], ["O", 0.4852, 0.4655, 0.5339], ["O", 0.9077, 0.0911, 0.4934], ["O", 0.2807, 0.8921, 0.2314], ["O", 0.6572, 0.4658, 0.1313], ["O", 0.7899, 0.4031, 0.9177], ["O", 0.3756, 0.8819, 0.7575], ["Ta", 0.8286, 0.5049, 0.7982], ["O", 0.1083, 0.5963, 0.9528], ["Ta", 0.1505, 0.4251, 0.8927], ["Ta", 0.0543, 0.6412, 0.7811], ["O", 0.1335, 0.2579, 0.8925], ["Ta", 0.6156, 0.3885, 0.2811], ["O", 0.5066, 0.2719, 0.2647], ["Ta", 0.1997, 0.03, 0.2599], ["O", 0.9583, 0.8498, 0.5243], ["O", 0.2329, 0.3457, 0.3788], ["O", 0.7588, 0.7064, 0.6359], ["Zr", 0.4386, 0.8294, 0.1913], ["O", 0.4477, 0.7507, 0.3449], ["O", 0.4433, 0.2262, 0.49], ["Zr", 0.4858, 0.1048, 0.3519], ["O", 0.702, 0.1831, 0.5881], ["O", 0.8302, 0.443, 0.6463], ["O", 0.5943, 0.5408, 0.343], ["O", 0.5062, 0.6683, 0.1289], ["O", 0.7607, 0.0525, 0.0578], ["O", 0.913, 0.4674, 0.1215], ["O", 0.4744, 0.375, 0.7224], ["Ta", 0.0424, 0.0033, 0.5262], ["O", 0.0334, 0.0525, 0.9796], ["O", 0.2959, 0.1267, 0.3446], ["Ta", 0.3526, 0.9834, 0.6198], ["O", 0.8999, 0.2349, 0.0625], ["O", 0.7453, 0.651, 0.0162], ["O", 0.5864, 0.2271, 0.8317], ["O", 0.7536, 0.0638, 0.8116], ["O", 0.0966, 0.968, 0.3731], ["O", 0.7538, 0.8402, 0.3575], ["O", 0.6635, 0.34, 0.4367], ["O", 0.3649, 0.1999, 0.931]]}, "structure_after_r2scan": {"lattice_angstrom": [[11.826, -0.364, 0.416], [-0.364, 11.153, 0.137], [0.416, 0.137, 11.302]], "sites_fractional": [["Ta", 0.0508, 0.5662, 0.1261], ["O", 0.8927, 0.8803, 0.8917], ["Ta", 0.9292, 0.4966, 0.5377], ["O", 0.7271, 0.9213, 0.5701], ["Zr", 0.7912, 0.2096, 0.4044], ["O", 0.7643, 0.3161, 0.24], ["O", 0.1926, 0.0288, 0.8267], ["Ta", 0.6058, 0.6964, 0.7197], ["O", 0.5137, 0.6961, 0.8855], ["O", 0.2982, 0.1476, 0.6252], ["O", 0.1787, 0.9427, 0.5831], ["Ta", 0.8053, 0.7809, 0.505], ["O", 0.407, 0.9749, 0.4868], ["O", 0.9879, 0.032, 0.6849], ["O", 0.6434, 0.5521, 0.801], ["Ta", 0.443, 0.3089, 0.8907], ["Zr", 0.7165, 0.9482, 0.2346], ["Ta", 0.9401, 0.0911, 0.1173], ["Ta", 0.0306, 0.9542, 0.8169], ["Ta", 0.6598, 0.1031, 0.9534], ["O", 0.8603, 0.6213, 0.4669], ["O", 0.2248, 0.6014, 0.7229], ["O", 0.2996, 0.6511, 0.273], ["O", 0.5434, 0.94, 0.2212], ["O", 0.8911, 0.3602, 0.4543], ["O", 0.9145, 0.9231, 0.1232], ["O", 0.2551, 0.3684, 0.5895], ["O", 0.0917, 0.5225, 0.5027], ["O", 0.9734, 0.6143, 0.6845], ["Ta", 0.2176, 0.5384, 0.3841], ["O", 0.0504, 0.456, 0.8304], ["O", 0.5001, 0.4369, 0.9774], ["Zr", 0.5456, 0.2716, 0.5777], ["Ta", 0.2707, 0.248, 0.4786], ["O", 0.9326, 0.6514, 0.8986], ["O", 0.3746, 0.812, 0.0356], ["O", 0.5369, 0.9858, 0.9608], ["Ta", 0.661, 0.0315, 0.6673], ["Ta", 0.8027, 0.3616, 0.0621], ["O", 0.2305, 0.9893, 0.0795], ["Ta", 0.4535, 0.8543, 0.895], ["O", 0.5136, 0.0808, 0.6593], ["O", 0.8503, 0.1003, 0.2612], ["Ta", 0.5073, 0.6104, 0.466], ["O", 0.3382, 0.5815, 0.4916], ["O", 0.5902, 0.8665, 0.7549], ["O", 0.0934, 0.1295, 0.1544], ["O", 0.6782, 0.25, 0.0337], ["O", 0.4646, 0.6463, 0.6557], ["Ta", 0.5965, 0.5782, 0.0041], ["O", 0.6425, 0.6851, 0.5381], ["O", 0.3133, 0.4319, 0.8579], ["O", 0.1297, 0.1642, 0.4859], ["O", 0.1386, 0.4228, 0.0954], ["O", 0.7283, 0.7976, 0.1299], ["Zr", 0.3509, 0.4877, 0.6708], ["O", 0.9719, 0.7111, 0.1163], ["O", 0.1, 0.8087, 0.7996], ["O", 0.6447, 0.0792, 0.3647], ["Ta", 0.1885, 0.1075, 0.9704], ["Ta", 0.8588, 0.7779, 0.0309], ["O", 0.093, 0.5698, 0.2793], ["O", 0.5021, 0.4493, 0.5557], ["O", 0.9083, 0.0999, 0.4751], ["O", 0.3242, 0.9201, 0.2712], ["O", 0.6676, 0.4724, 0.1206], ["O", 0.801, 0.4426, 0.9144], ["O", 0.3612, 0.8925, 0.7735], ["Ta", 0.8226, 0.5758, 0.7982], ["O", 0.1379, 0.6073, 0.9666], ["Ta", 0.1621, 0.4202, 0.9296], ["Ta", 0.0862, 0.6367, 0.7976], ["O", 0.1313, 0.2563, 0.9232], ["Ta", 0.6114, 0.3714, 0.2709], ["O", 0.518, 0.2425, 0.2384], ["Ta", 0.2086, 0.0235, 0.2474], ["O", 0.9477, 0.8545, 0.5262], ["O", 0.2553, 0.3827, 0.3578], ["O", 0.7741, 0.7154, 0.696], ["Zr", 0.4184, 0.7762, 0.2123], ["O", 0.4944, 0.7412, 0.366], ["O", 0.4376, 0.2228, 0.4593], ["Zr", 0.4751, 0.0664, 0.3348], ["O", 0.7053, 0.1812, 0.5834], ["O", 0.8272, 0.456, 0.6738], ["O", 0.5463, 0.511, 0.3351], ["O", 0.5195, 0.6561, 0.1174], ["O", 0.7511, 0.0389, 0.0657], ["O", 0.9164, 0.4747, 0.1229], ["O", 0.4453, 0.3298, 0.7259], ["Ta", 0.0291, 0.0149, 0.5118], ["O", 0.0219, 0.0527, 0.9563], ["O", 0.2981, 0.1443, 0.3142], ["Ta", 0.3206, 0.9874, 0.6303], ["O", 0.9049, 0.2393, 0.0407], ["O", 0.7379, 0.6687, 0.9509], ["O", 0.5602, 0.2094, 0.867], ["O", 0.737, 0.0704, 0.8079], ["O", 0.0889, 0.9657, 0.3516], ["O", 0.7774, 0.8365, 0.3578], ["O", 0.6511, 0.3264, 0.4283], ["O", 0.335, 0.198, 0.9689]]}, "run_times": ["r²SCAN and HSE06 on the channel's crystal in our DFT code (4 atoms): 11 s on 16 vCPUs (Intel Xeon).", "melt, quench and vibrations of the glass with PET-MAD, 6 runs (102 atoms): 1,715 to 2,335 s each on 4 vCPUs (AMD EPYC).", "r²SCAN relaxation of the glass in our DFT code, 6 runs (102 atoms): 155 to 706 s each on 16 vCPUs (AMD EPYC, Intel Xeon).", "levels of the glass in our DFT code, once with HSE06 and twice with dielectric-dependent PBE0, 6 runs (102 atoms): 249 to 494 s each on 16 vCPUs (AMD EPYC, Intel Xeon).", "melt and quench of the insulator on the channel with PET-MAD, 10 runs (279 atoms): 646 to 1,707 s each on 16 vCPUs (AMD EPYC, Intel Xeon).", "r²SCAN relaxation of the stack in our DFT code, 10 runs (369 atoms): 388 to 2,560 s each on 16 vCPUs (AMD EPYC, Intel Xeon)."]}